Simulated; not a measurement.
{"formula": "Zr2V3W", "space_group": "R-3m", "property": "plasma frequency and Fermi velocity", "method": {"name": "r²SCAN", "program": "The DFT code and BoltzTraP2 26.3.1", "known_error": "In our tests on 28 metals, its plasma frequencies missed the measured ones by 13% in the median and were mostly too high, most of all in the magnets Fe and FeSn, at 1.7 and 2.6 times the measured."}, "notes": ["BoltzTraP2 interpolated the bands from 1386 irreducible k-points. The sums over the Fermi surface are at 300 K, without spin–orbit coupling. The plasma frequency is Drude's, unscreened. All electrons are taken to have one mean free path λ, which isn't calculated. Correlations that make electrons heavier are left out.", "These are the figures of the magnetic order that is given, and can change much with that order."], "caution": "The crystal's structure or ground state is in some doubt; see the notes after the results.", "structure": {"cell": {"a": 5.343, "c": 12.446}, "sites": [["Zr", "6c", 0, 0, 0.3743], ["V", "9d", 0.5, 0, 0.5], ["W", "3a", 0, 0, 0]], "relaxed_in": "r²SCAN", "starting_structure": "a calculated one from the Alexandria database"}, "values": {"plasma_frequency_eV": 3.61, "rms_fermi_velocity_1e5_m_per_s": 2.51, "resistivity_times_mean_free_path_1e-16_ohm_m2": 10.1, "lowest_plasma_frequency_eV": 3.54, "highest_plasma_frequency_eV": 3.76, "resistivity_times_mean_free_path_along_best_axis_1e-16_ohm_m2": 8.95, "resistivity_times_mean_free_path_along_worst_axis_1e-16_ohm_m2": 10.7, "spin_polarisation_of_current_percent": 4}, "ground_state": {"method": "r²SCAN", "program": "dft", "energy_above_hull_meV_per_atom": 33, "magnetic_order": "ferrimagnetic"}, "notes_on_the_results": {"notes": ["The plasma frequency is 3.54 eV in the ab plane and 3.76 along c, with a root mean square of 3.61.", "The resistivity times λ is 10.7 × 10⁻¹⁶ Ω m² in the ab plane and 8.95 along c, with a harmonic mean of 10.1.", "The mean plasma frequency is 2.60 eV for the majority spin and 2.51 eV for the minority spin, which add in squares. In these sums the two spins have 0.67 and 0.69 states per eV and atom, with root-mean-square velocities of 2.56 and 2.45 × 10⁵ m/s. With one relaxation time, the current's spin polarisation is 4%, in favour of the majority spin.", "The remaining notes are on the crystal's structure and ground state.", "DFT often gives a metal weak moments that the real one lacks, so this one's may not be real.", "In its magnetic order, a distortion strains the crystal by up to 0.4%, which is averaged out in the structure that is given."]}, "run_times": {"this_property": ["r²SCAN single point with band energies, 6 runs (6 atoms, 810 k-points, spin-polarised): from 18 s (bands at 205 k-points) to 30 s (bands at 693 k-points) on 16 vCPUs (AMD EPYC), summing to 2.5 min.", "BoltzTraP2, band interpolation and Boltzmann transport, 3 runs (6 atoms, 14 bands): from 10 s (205 irreducible k-points) to 16 s (1,386 irreducible k-points) on 4 vCPUs (AMD EPYC), summing to 36 s.", "Together these used 42 vCPU-minutes."]}}